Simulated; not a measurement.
{"formula": "Ti2NbPd", "space_group": "P4/mmm", "property": "plasma frequency and Fermi velocity", "method": {"name": "r²SCAN", "program": "The DFT code and BoltzTraP2 26.3.1", "known_error": "In our tests on 28 metals, its plasma frequencies missed the measured ones by 13% in the median and were mostly too high, most of all in the magnets Fe and FeSn, at 1.7 and 2.6 times the measured."}, "notes": ["BoltzTraP2 interpolated the bands from 1800 irreducible k-points. The sums over the Fermi surface are at 300 K, without spin–orbit coupling. The plasma frequency is Drude's, unscreened. All electrons are taken to have one mean free path λ, which isn't calculated. Correlations that make electrons heavier are left out."], "structure": {"cell": {"a": 3.19, "c": 6.442}, "sites": [["Ti", "2g", 0, 0, 0.2513], ["Nb", "1c", 0.5, 0.5, 0], ["Pd", "1d", 0.5, 0.5, 0.5]], "relaxed_in": "r²SCAN", "starting_structure": "a calculated one from the Alexandria database"}, "values": {"plasma_frequency_eV": 5.03, "rms_fermi_velocity_1e5_m_per_s": 4.53, "resistivity_times_mean_free_path_1e-16_ohm_m2": 9.26, "lowest_plasma_frequency_eV": 3.94, "highest_plasma_frequency_eV": 5.49, "resistivity_times_mean_free_path_along_best_axis_1e-16_ohm_m2": 7.76, "resistivity_times_mean_free_path_along_worst_axis_1e-16_ohm_m2": 15.0}, "ground_state": {"method": "r²SCAN", "program": "dft", "energy_above_hull_meV_per_atom": 16, "magnetic_order": "none"}, "notes_on_the_results": {"notes": ["The plasma frequency is 5.49 eV in the ab plane and 3.94 along c, with a root mean square of 5.03. On their own k-mesh, these sums have 0.77 states per eV and atom at the Fermi level.", "The resistivity times λ is 7.76 × 10⁻¹⁶ Ω m² in the ab plane and 15.0 along c, with a harmonic mean of 9.26."]}, "run_times": {"this_property": ["r²SCAN single point with band energies, 7 runs (4 atoms, 648 k-points): from 7 s (bands at 320 k-points) to 22 s (bands at 1,800 k-points) on 4 vCPUs, summing to 86 s.", "BoltzTraP2, band interpolation and Boltzmann transport, 4 runs (4 atoms, 5 bands): from 4 s (108 irreducible k-points) to 26 s (1,800 irreducible k-points) on 4 vCPUs (AMD EPYC), summing to 41 s.", "Together these used 8.5 vCPU-minutes."]}}